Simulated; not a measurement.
{"fragment": "SiCl3", "formula": "SiCl3", "face": "NiSi(111)", "about": "Part of a network of reactions for the thermal atomic layer deposition of NiSi on itself. The slab was cut from the crystal at rev-vdW-DF2's lattice (a = 5.156, b = 3.364, c = 5.600 Å), and is 8.2 Å thick, with its lowest 57% of atoms held and Ni and Si outermost. In rev-vdW-DF2 it had the lowest surface energy, by only 1 to 3%, of 39 endings of 9 low-index faces that aren't polar, each in its smallest cell, at chemical potentials midway between those of the film's equilibria with its two neighbouring solids. In rev-vdW-DF2's tests of this slab with Cl, CO and an adatom, a finer k-mesh than the energies' moved an energy of adsorption by up to 0.01 eV (0.8%), a wider cell (where the site was the same) by 0.009 eV (0.7%), and more held layers by 0.03 eV (2.3%), where the percentages are of those energies' mean size.", "method": "Plane-wave PAW DFT. rev-vdW-DF2 made the structures and vibrations, from starts that learned potentials proposed, and r²SCAN+rVV10, optB88-vdW and RPBE are single points on those structures. optB88-vdW is close kin to rev-vdW-DF2, so their agreement shows little, and RPBE has no dispersion, so it binds large fragments too weakly. A star marks what is adsorbed. Each fragment is alone in its cell on a clean face, where a film that grows is crowded and rough. Energies are electronic, with no zero-point energy unless they say so. The slab is Ni42Si48, with its lowest 51 atoms held, in a cell of 1.16 nm² by 25 Å, with a dipole correction. Its k-mesh is 2×2 shifted for structures and 3×3 shifted for energies, which are extrapolated from a Gaussian smearing of 0.2 eV. Each energy had a search for lower electronic states. rev-vdW-DF2's also tested for a magnet, and the other methods have spin only where it found one. Free molecules and solids were relaxed in rev-vdW-DF2 too, in cells and meshes of their own, and each method has one cutoff for them and the slab. Atoms count as bonded within 1.22 times the sum of their covalent radii plus 0.1 Å, and hollows of different stacking aren't told apart. Wavenumbers are with the slab held still, so by the reduced mass the stretch of a bond to one of its atoms is too low, by up to about half where that atom is much the lighter.", "search": "The learned potential PET-MAD relaxed 112 starts, which were made by docking it at random sites. It then tried 64 changes to the lowest. Another learned potential relaxed 144 more starts. DFT relaxed 5 of the proposed structures.", "known_errors": ["Against 9 binding energies of H, O and small molecules on Ru, Rh and Ir, derived from measurements, the mean absolute error was 0.33 eV (29% of the mean size) in rev-vdW-DF2, 0.49 (43%) in r²SCAN+rVV10, 0.33 (29%) in optB88-vdW and 0.29 (25%) in RPBE. In rev-vdW-DF2, all of them were too strong. RPBE's error is mostly that of NH₃ and two alkanes, which it binds too weakly or not at all. In rev-vdW-DF2, 7 differences between them of over 0.2 eV (0.61 on average) were 25% off, and 100% had the right sign. So rev-vdW-DF2 missed our pass mark (0.2 eV and 25%, with differences under 50% off and 85% right in sign). Trends between faces are barely tested. No measured case had a halogen, a precursor or a large ligand, or was on Mo or a compound.", "A random 75 early fragments were searched again, about three times as hard and from another seed. In rev-vdW-DF2 that found a state over 0.1 eV lower (3% of a mean formation energy) in 6 of them, by at most 0.8 eV. The larger ones among them had had about 50 to 65 starts on PET-MAD, where later ones have 112."], "first_starts_that_became_something_else_on_PET-MAD": {"SiCl2* + Cl*": 8, "SiCl* + 2 Cl*": 3}, "formation_energy_eV": {"reaction": "3 HCl(g) + SiH4(g) → SiCl3* + 3.5 H2(g)", "rev-vdW-DF2": -3.54, "r²SCAN+rVV10": -3.72, "optB88-vdW": -3.69, "RPBE": -2.54, "range": "1.18 eV, 35% of their mean size (0.18 eV without RPBE)", "signs": "agree"}, "in_rev-vdW-DF2": {"bonded": "Si to 1 Si", "bonds_to_the_slab_Å": {"Si2–Si(s)": [2.35]}, "own_bonds_Å": {"Cl1–Si2": 2.06, "Si2–Cl3": 2.07, "Si2–Cl4": 2.07}, "bader_charge_e": -0.28, "bader_charges_e": {"Cl1": -0.73, "Si2": 1.91, "Cl3": -0.73, "Cl4": -0.73}, "work_function_eV": {"clean": 4.92, "with_it": 5.22}, "largest_move_of_a_slab_atom_Å": 0.07, "wavenumbers_cm-1": "17 26 32 95 100 111 170 171 279 482 525 537", "poses_and_their_eV_above_it_on_the_structures_mesh": [["Si to 1 Si", 0.0], ["Si to 1 Ni and 1 Si; Cl to 1 Si", 0.07], ["Si to 1 Si; Cl to 1 Si", 0.5]], "structure_Å": "Cl1 0.00 0.00 3.31; Si2 -1.80 0.24 2.32; Cl3 -3.11 -1.17 3.08; Cl4 -2.56 2.10 2.84; Si(s) -1.42 0.07 0.01"}, "run_times": ["a search for a fragment's poses with the learned potential PET-MAD (94 atoms): 566 s on 16 vCPUs (AMD EPYC).", "relaxations with a learned potential, and not DFT (94 atoms): 18 s on one shared H100.", "rev-vdW-DF2 relaxation of a slab, 6 runs (90 to 94 atoms): 40 to 156 s each on 16 vCPUs (AMD EPYC).", "rev-vdW-DF2 single point on a slab, with a search for lower electronic states, 4 runs (90 to 94 atoms): 27 to 486 s each on 16 vCPUs (AMD EPYC).", "r²SCAN+rVV10 single point on a slab, with a search for lower electronic states, 2 runs (90 to 94 atoms): 126 to 209 s each on 16 vCPUs (AMD EPYC).", "optB88-vdW single point on a slab, with a search for lower electronic states, 2 runs (90 to 94 atoms): 44 to 74 s each on 16 vCPUs (AMD EPYC).", "RPBE single point on a slab, with a search for lower electronic states, 2 runs (90 to 94 atoms): 29 to 46 s each on 16 vCPUs (AMD EPYC).", "rev-vdW-DF2 force constants of an adsorbate by finite differences in the DFT code (94 atoms): 572 s on 16 vCPUs (AMD EPYC)."]}